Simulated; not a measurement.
{"formula": "Rb2AsCl5", "space_group": "I4mm", "property": "orbital make-up of the electronic states", "method": {"name": "r²SCAN+rVV10, with Löwdin's projections of the states", "program": "our DFT code", "known_error": "In our tests on 61 crystals, our DFT code and VASP agreed within 0.05 eV on a centre and 1 point on a share nine times in ten, but another choice of orbitals often changes a share by 10 to 60% of itself, and typically moves a centre by 0.1 eV, or by 0.3 for an early metal's d and 0.7 for a metal's p."}, "notes": ["Our DFT code projects the states on free atoms' orbitals, made orthogonal by Löwdin's method, and our own script averages over energy, so counts and shares are approximate.", "A shell's centre is the mean energy of the middle 80% of its filled states, over all its element's atoms, and its marks are the means around their 10% and 90% points. Its count includes its share of the bonds, so a formally empty shell has one too.", "Energies are from the valence-band top, and states are counted down to −17 eV. A shell may have gaps between its marks, so its centre is a mean and needn't be a level. Weight in a distant band can pull a mark far out, and the centre too.", "The shares of the highest filled and the lowest empty state are means over any states that are degenerate with them. Those within 0.3 eV can differ, since a flatter band nearby can outweigh that state.", "The rest of the states lies in shells that aren't named, such as most elements' outer s, or in no orbital, as between the atoms. Most metals' empty p shells aren't projected on, so their neighbours' counts and shares take in part of that weight.", "These states are calculated without spin–orbit coupling, which would split Rb 4p.", "The remaining notes are on the crystal's structure and ground state.", "The gap of a halide in r²SCAN+rVV10 is typically 25 to 35% too narrow, by our tests."], "values": {"filled_shells": {"Rb 4p": {"electrons_per_atom": 6.0, "centre_eV": -9.18, "lower_mark_eV": -9.3, "upper_mark_eV": -9.1}, "As 4s": {"electrons_per_atom": 1.9, "centre_eV": -9.26, "lower_mark_eV": -15.8, "upper_mark_eV": -0.5}, "As 4p": {"electrons_per_atom": 2.3, "centre_eV": null, "lower_mark_eV": null, "upper_mark_eV": -2.7}, "Cl 3p": {"electrons_per_atom": 5.5, "centre_eV": -1.92, "lower_mark_eV": -4.1, "upper_mark_eV": -0.9}}, "shares_within_0.3_eV_of_the_valence_band_top_percent": {"Cl 3p": 78, "As 4s": 15, "As 4p": 6, "the rest": 1}, "shares_within_0.3_eV_of_the_conduction_band_bottom_percent": {"As 4p": 53, "Cl 3p": 28, "As 4s": 3, "the rest": 16}, "shares_of_the_highest_filled_state_percent": {"Cl 3p": 78, "As 4s": 16, "As 4p": 5, "the rest": 1}, "shares_of_the_lowest_empty_state_percent": {"As 4p": 51, "Cl 3p": 26, "As 4s": 5, "the rest": 18}}, "structure": {"cell": {"a": 7.386, "c": 8.772}, "sites": [["Rb", "4b", 0, 0.5, 0], ["As", "2a", 0, 0, 0.248], ["Cl", "2a", 0, 0, 0.9983], ["Cl", "8c", 0.2388, 0.2388, 0.2498]], "relaxed_in": "r²SCAN+rVV10", "starting_structure": "a calculated one from the Open Quantum Materials Database"}, "ground_state": {"method": "r²SCAN+rVV10", "program": "our DFT code", "energy_above_hull_meV_per_atom": 23, "magnetic_order": "none"}, "notes_on_the_results": {"notes": ["Part of As 4p lies far down, among the s bands, which pull its lower mark down to −14.4 eV, and can pull its centre too, which comes out at −5.17 eV, so neither is given as a value.", "The highest energy at which Rb 4p holds most of the states is −9.04 eV, and the next band begins 4.55 eV above that."]}, "run_times": {"this_property": ["Our DFT code, r²SCAN+rVV10 single point with density of states (8 atoms, 5×5×5 k-mesh, 11×11×11 k-mesh for the density of states): 52 s on 16 vCPUs (Intel Xeon)."]}}